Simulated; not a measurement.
{"formula": "Cu2GaAlO4", "space_group": "P-3m1", "property": "pair of antisites", "of": {"defect": "Al and Ga on each other's sites", "charge": 0}, "method": {"name": "r²SCAN supercell, relaxed in a fixed cell", "program": "dft", "known_error": "It wasn't checked against measurement; in our tests larger cells changed it by up to 0.52 eV, and may change it by more where the two atoms aren't neighbours or leave their sites."}, "notes": ["Two nearby atoms of unlike elements, from among Al, Cu and Ga, were exchanged in a supercell of 96 atoms that repeats every 10.1 Å, and all atoms were relaxed in the fixed cell.", "Only the neutral defect was calculated, though in a crystal with a gap a charged one may cost less.", "The remaining notes are on the crystal's structure and ground state.", "r²SCAN binds monovalent Cu in oxides too weakly against divalent Cu and the metal, by about 0.1 eV for each Cu atom in our test against measurement. So it makes Cu₂O unstable against CuO and Cu, though the real one is stable.", "r²SCAN puts Cu's and Ag's filled d levels too high, so such a compound's gap is typically 0.8 to 1.5 eV too narrow, and can close."], "caution": "Some of these results are doubtful; see the notes after them.", "values": {"energy_to_exchange_two_nearby_atoms_eV": -0.09}, "structure": {"cell": {"a": 2.905, "c": 11.375}, "sites": [["Cu", "2d", "1/3", "2/3", 0.2534], ["Ga", "1a", 0, 0, 0], ["Al", "1b", 0, 0, 0.5], ["O", "2d", "1/3", "2/3", 0.0905], ["O", "2d", "1/3", "2/3", 0.4167]], "relaxed_in": "r²SCAN", "starting_structure": "a calculated one from the Open Quantum Materials Database"}, "ground_state": {"method": "r²SCAN", "program": "dft", "energy_above_hull_meV_per_atom": 10, "magnetic_order": "none"}, "notes_on_the_results": {"notes": ["The cheapest pair is Al–Ga (5.69 Å), whose exchange takes −0.09 eV. Since that is below zero, the crystal is lower with some atoms exchanged than in this order.", "The mean distance to the atoms that were nearest to each site goes from 1.93 to 1.99 Å with Ga on Al's site (6 O) and from 1.97 to 1.91 Å with Al on Ga's site (6 O).", "The crystal's gap in r²SCAN is 1.72 eV, and the swap leaves no level deep in it, and no free electrons or holes.", "A learned potential (PET-OMat) gave DFT its first guesses, and found no other low minimum by pushing the atoms around this pair, leaving aside any in which it goes back. Also relaxed: Al–Ga (6.39 Å), 0.01 eV higher. Further pairs were relaxed only with that potential, which puts Cu–Ga (3.33 Å) and Al–Cu (3.27 Å) higher, though it can misrank them."]}, "run_times": {"this_property": ["The learned potential PET-OMat, relaxations of a supercell with an antisite pair (96 atoms, 4 defect positions): 60 s on 16 vCPUs (AMD EPYC).", "r²SCAN relaxation in a fixed cell, 3 runs (96 atoms, 2×2×2 k-mesh, 4 steps): 12 to 29 s each on 16 vCPUs (AMD EPYC), summing to 62 s.", "r²SCAN single point, 6 runs (96 atoms): from 12 s to 56 s (both of those: 3×3×3 k-mesh) on 16 vCPUs (AMD EPYC), summing to 3.4 min.", "r²SCAN single point, 2 runs (8 atoms): 4 s (324 k-points) and 7 s (96 k-points) on 4 vCPUs (Intel Xeon 6975P-C).", "Together these used 87 vCPU-minutes.", "Its runs, timed or not, include those on the perfect crystal."]}}